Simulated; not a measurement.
{"formula": "RaAu2F8", "space_group": "I-4", "property": "Mössbauer parameters", "of": {"nucleus": "197Au"}, "method": {"name": "r²SCAN", "program": "dft", "known_error": "Those of linear gold(I) were 11 to 38% too small, and those of square-planar gold(III) up to 1.9 mm/s off, most of all where the measured one is near zero."}, "notes": ["Spin–orbit coupling is left out, which can move the gradients at and beside Au. In our tests it moved some heavy elements' by next to nothing, and Bi's in Bi₂Se₃ by over half.", "The remaining notes are on the crystal's structure and ground state.", "Rough estimates, from structures that learned potentials relaxed, put some other structures of this formula higher, and DFT didn't calculate them.", "Nearly all the compounds of Ra from which the hull is built are copies of like elements' compounds, so a missing competing phase is likelier than usual.", "In our tests on compounds of Rh, Ir, Pd, Pt or Au with oxygen or a halogen, the gap in r²SCAN was typically 30 to 50% narrower than HSE06's, which may itself be too wide.", "With spin–orbit coupling a gap in r²SCAN is usually too narrow, so it needn't be nearer the real one than the gap without."], "structure": {"cell": {"a": 9.929, "c": 7.609}, "sites": [["Ra", "2a", 0, 0, 0], ["Ra", "2c", 0, 0.5, 0.25], ["Au", "8g", 0.1624, 0.219, 0.6252], ["F", "8g", 0.0175, 0.8189, 0.7071], ["F", "8g", 0.0462, 0.7848, 0.2792], ["F", "8g", 0.108, 0.6101, 0.9629], ["F", "8g", 0.1558, 0.25, 0.0418]], "relaxed_in": "r²SCAN", "starting_structure": "a guess, made by putting other elements into another crystal's structure, with its cell estimated from like compounds, by learned potentials and a fit to DFT's volumes"}, "values": {"sites": {"Au": {"isomer_shift_mm_per_s": null, "quadrupole_splitting_mm_per_s": -1.71, "Vzz_1e21_V_per_m2": -16.1, "asymmetry": 0.16, "Vzz_axis": "at 87° to its shortest bond (to F)"}}}, "ground_state": {"method": "r²SCAN", "program": "dft", "energy_above_hull_meV_per_atom": 0, "magnetic_order": "none"}, "notes_on_the_results": {"notes": ["The parameters are for atoms at rest. Velocities are for the γ ray of 77.3 keV. The splitting has the sign of eQVzz, for the ground level's tabulated quadrupole moment Q of +547 mb (Stone, IAEA, INDC(NDS)-0833, 2021).", "At Au the isomer shift comes out as −0.32 mm/s.", "By Löwdin's projections in the DFT code, Au's d orbitals hold 8.82 electrons, and dxy + dx²−y² − (dxz + dyz)/2 − dz² is −0.89, with z along the axis of Vzz. These counts move charge from anions to cations, so they compare only between sites with like neighbours, and to about 0.03 electron. A positive imbalance makes Vzz more positive, but uneven p orbitals, which aren't counted, often outweigh it.", "The isomer shift is against a source in Pt, from the density at the nucleus by a straight line that is fitted to the measured shifts of 12 sites. It misses those by nearly a fifth of their range, so the shift isn't given as a value."]}, "run_times": {"this_property": ["r²SCAN single point with electric field gradients (22 atoms, 96 k-points): 37 s on 4 vCPUs (Intel Xeon).", "r²SCAN single point (22 atoms, 96 k-points): 81 s on 4 vCPUs (Intel Xeon).", "Together these used 7.9 vCPU-minutes."]}}